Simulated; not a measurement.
{"formula": "Zr5Au3S", "space_group": "P6_3/mcm", "property": "electric field gradients and quadrupole couplings", "method": {"name": "r²SCAN", "program": "dft", "known_error": "These runs use the DFT code's usual PAW data, as the ground state did."}, "notes": ["The gradients are for atoms at rest. Vzz is the tensor's principal value of largest size. A coupling is the size of eQVzz/h, for the isotope's tabulated quadrupole moment Q (Stone, IAEA, INDC(NDS)-0833, 2021). A site's number counts its element's sites in the structure's order.", "Spin–orbit coupling is left out, which can move the gradients at and beside Au. In our tests it moved some heavy elements' by next to nothing, and Bi's in Bi₂Se₃ by over half.", "The gradients are those of the magnetic state, whose order, uneven filling of the orbitals or slight distortion can give a site a gradient or an asymmetry that the structure's symmetry forbids. Where it makes a site's atoms differ, the largest is given. An NQR line leaves out the hyperfine field of that order, which would split it."], "caution": "Some of these results are doubtful; see the notes after them.", "structure": {"cell": {"a": 8.511, "c": 5.611}, "sites": [["Zr", "4d", "1/3", "2/3", 0], ["Zr", "6g", 0.2521, 0, 0.25], ["Au", "6g", 0.5971, 0, 0.25], ["S", "2b", 0, 0, 0]], "relaxed_in": "r²SCAN", "starting_structure": "a guess, made by putting other elements into another crystal's structure, and relaxing or resizing it with learned potentials"}, "values": {"sites": {"Zr1": {"Vzz_1e21_V_per_m2": 10.1, "asymmetry": 0.0, "isotope": "91Zr", "quadrupole_coupling_size_MHz": 43.0, "highest_NQR_line_MHz": 12.9}, "Zr2": {"Vzz_1e21_V_per_m2": 5.11, "asymmetry": 0.75, "isotope": "91Zr", "quadrupole_coupling_size_MHz": 21.7, "highest_NQR_line_MHz": 6.0}, "Au": {"Vzz_1e21_V_per_m2": 21.7, "asymmetry": 0.44, "Vzz_axis": "along c", "isotope": "197Au", "quadrupole_coupling_size_MHz": 287, "highest_NQR_line_MHz": 148}, "S": {"Vzz_1e21_V_per_m2": -2.72, "asymmetry": 0.0, "isotope": "33S", "quadrupole_coupling_size_MHz": 4.57, "highest_NQR_line_MHz": 2.28}}}, "ground_state": {"method": "r²SCAN", "program": "dft", "energy_above_hull_meV_per_atom": 0, "magnetic_order": "ferromagnetic", "kind_of_order_is_decided_in_this_method": false}, "notes_on_the_results": {"notes": ["By Löwdin's projections in the DFT code, Au's d orbitals hold 9.50 electrons, and dxy + dx²−y² − (dxz + dyz)/2 − dz² is −0.03, with z along the axis of Vzz. These counts move charge from anions to cations, so they compare only between sites with like neighbours, and to about 0.03 electron. A positive imbalance makes Vzz more positive, but uneven p orbitals, which aren't counted, often outweigh it.", "The gradient at Au is less sure than the known error says. Those of linear gold(I) were 11 to 38% too small, and those of square-planar gold(III) up to 1.9 mm/s off, most of all where the measured one is near zero.", "At Zr1, Zr2 and S, a coarser mesh of k-points may change the gradient by up to a quarter, or by 0.04 × 10²¹ V/m² where it is small.", "The remaining notes are on the crystal's structure and ground state.", "The magnetic order is undecided, since the lowest states are too close to rank with confidence. DFT often gives a metal weak moments that the real one lacks, so this one's may not be real."]}, "run_times": {"this_property": ["r²SCAN single point with electric field gradients (18 atoms, 768 k-points, spin-polarised): 10 min on 4 vCPUs (Intel Xeon).", "r²SCAN single point with electric field gradients on a coarser k-mesh as a check (18 atoms, 324 k-points, spin-polarised): 2.3 min on 4 vCPUs (Intel Xeon).", "r²SCAN single point (18 atoms, 324 k-points, spin-polarised): 35 s on 16 vCPUs (AMD EPYC).", "Together these used 60 vCPU-minutes."]}}